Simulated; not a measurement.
{"guest": "S", "face": "CsCl-type RuSi(110)", "about": "S on the face and between the atoms under it. That bears on whether it gathers at the face of a growing film of RuSi, or is buried in it. The face was cut from the crystal with a = 2.93 Å, with Ru and Si outermost.", "coverage": "1 S atom in the cell, or 1.4 on each nm²", "method": "Plane-wave PAW DFT in VASP 6.6.1, with its usual datasets at 450 eV. rev-vdW-DF2 made the structures, from the proposals of the learned potential PET-MAD. RPBE, BEEF-vdW and r²SCAN+rVV10 are single points on those, with all lengths scaled to each one's own lattice. The face is an ideal one, in a small cell with no other defect, and energies are electronic unless they say otherwise. The slab is Ru36Si36, 10.4 Å thick with its lowest 24 atoms held, in a cell of 0.73 nm² by 23.9 Å. Its k-mesh is 3×3 for structures and 4×4 shifted for energies, which are extrapolated from a Gaussian smearing of 0.2 eV, and have a dipole correction. The slab's runs have no spin, and each state was tested for a magnet from one start in rev-vdW-DF2. Against rev-vdW-DF2's, lengths are +0.6% in RPBE, +0.3% in BEEF-vdW, -0.6% in r²SCAN+rVV10. A depth is measured from the surface that a ball of radius 4 Å traces as it rolls over the film's nuclei. An atom is on the face where that is negative, shallow down to 2.15 Å, and deep from there to 4.3 Å.", "search": "PET-MAD relaxed 116 starts of the atom, on the face and under it, and found 9 minima that leave the other atoms on their sites. DFT relaxed the lowest few of each zone, and also started in up to three shallow holes where PET-MAD has no minimum. A zone's state is the lowest that ended there. Any structure in which whole planes of the film had slid was set aside, even if lower, since these values are for the unfaulted film. PET-MAD then tried 96 bands between near minima, and 48 pushes of the atom. A top is the highest saddle that DFT converged on the lowest route that was found between two states, and was followed down on both sides. A route may begin at any site on the face whose depth is less than −0.8 Å, since moves along the face are taken to be easier. A lower state or route may exist, and a hop this near the face needn't have the bulk's barrier. Last, as a test, each buried state with a film atom over 0.6 Å off its clean site was shaken at random, by about 0.08 Å an atom, and relaxed again. One such shake can miss an unstable state.", "known_errors": ["Our check against measurements, mostly quoted ones, had only lone atoms in pure metals, with no halogen and only two on a lattice site. It added the interstitials' zero-point energies. For the deepest H's energy against the enthalpy of solution in the bulk, in 14 cases (H), rev-vdW-DF2 was off by a mean 0.11 eV (24% of their mean size), and by 21% in the changes between them, which met our mark. The first figure is 42% in RPBE, 52% in BEEF-vdW and 23% in r²SCAN+rVV10. For the face's state against the deepest, beside the enthalpy of segregation, in 15 cases (C, S, Si and H), rev-vdW-DF2 was off by a mean 0.29 eV (23% of their mean size), and by 56% in the changes between them, which missed our mark. The first figure is 25% in RPBE, 25% in BEEF-vdW and 30% in r²SCAN+rVV10. Those on a lattice site were off by 0.70 eV (50%) and 0.75 eV (79%), against measurements that we had marked beforehand as weak.", "For the barriers against measured ones, most of which are of diffusion in the bulk and were set beside the inner hop's, in 15 cases (C, H, N and O), rev-vdW-DF2 was off by a mean 0.24 eV (18% of their mean size), and by 34% in the changes between them, which missed our mark. The first figure is 17% in RPBE, 19% in BEEF-vdW and 19% in r²SCAN+rVV10.", "In random samples, the differences between a case's states and tops moved by a mean 0.01 eV (1% of their mean size) and at most 0.10 eV, in 174 cases, with two more k-points each way in rev-vdW-DF2. Lone atoms' formation energies then moved by a mean 0.01 eV (1% of their mean size) and at most 0.14 eV, in 171 cases. The Bader charges' grid wasn't tested.", "Our DFT code, a second code with its own datasets, differed on the energies between states and tops by a mean 0.02 eV (1% of their mean size) and at most 0.14 eV, in 122 cases, and in r²SCAN+rVV10 by a mean 0.02 eV (1% of their mean size) and at most 0.15 eV, in 122 cases. It didn't repeat the formation energies.", "On lattice sites, a larger slab moved those differences in rev-vdW-DF2 by a mean 0.11 eV (13% of their mean size) and at most 0.53 eV, in 18 cases, and the formation energies by a mean 0.09 eV (5% of their mean size) and at most 0.59 eV, in 20 cases.", "Between the atoms, a larger slab moved those differences in rev-vdW-DF2 by a mean 0.08 eV (4% of their mean size) and at most 0.37 eV, in 9 cases, and the formation energies by a mean 0.05 eV (4% of their mean size) and at most 0.20 eV, in 9 cases.", "With three times the starts, on the same potential, 1 of 119 states and 1 of 15 tops were new or over 0.05 eV lower."], "states": {"on the face": {"formation_energy_eV": {"from": "H2S less H2, in the gas", "rev-vdW-DF2": -1.4, "RPBE": -0.92, "BEEF-vdW": -1.21, "r²SCAN+rVV10": -1.33, "range": "0.48 eV, 40% of their mean size", "signs": "agree"}, "in_rev-vdW-DF2": {"depth_Å": -1.97, "height_over_the_clean_face's_outermost_atoms_Å": 1.62, "nearest_neighbours_Å": {"Si": [2.16], "Ru": [2.44, 2.44]}, "bader_charge_e": -0.82, "largest_move_of_a_film_atom_Å": 0.22, "strain_energy_of_the_film_without_its_guests_on_the_structures_mesh_eV": 0.35, "wavenumbers_cm-1": "196 239 339", "it_and_its_neighbours_Å": "S 0.00 0.00 1.62; Si -1.39 -0.50 0.05; Ru 1.35 -1.04 -0.13; Ru 0.39 1.66 -0.13"}}, "shallow": "No minimum was found that leaves the other atoms on their sites. DFT's starts there ended 3 on the face and 1 deep. The lowest structure at that depth, with one of the film's atoms moved by over 1.5 Å, lies +3.48 eV from the state on the face, in rev-vdW-DF2 on the structures' mesh.", "deep": {"formation_energy_eV": {"from": "H2S less H2, in the gas", "rev-vdW-DF2": 4.44, "RPBE": 5.07, "BEEF-vdW": 4.87, "r²SCAN+rVV10": 5.28, "range": "0.84 eV, 17% of their mean size", "signs": "agree"}, "energy_over_that_on_the_face_eV": {"rev-vdW-DF2": 5.84, "RPBE": 5.99, "BEEF-vdW": 6.08, "r²SCAN+rVV10": 6.61, "range": "0.77 eV, 13% of their mean size", "signs": "agree"}, "in_rev-vdW-DF2": {"depth_Å": 2.67, "height_over_the_clean_face's_outermost_atoms_Å": -2.77, "nearest_neighbours_Å": {"Si": [2.13, 2.28], "Ru": [2.23, 2.23, 2.32, 2.43]}, "bader_charge_e": -1.0, "largest_move_of_a_film_atom_Å": 1.07, "strain_energy_of_the_film_without_its_guests_on_the_structures_mesh_eV": 4.3, "wavenumbers_cm-1": "307 368 422", "it_and_its_neighbours_Å": "S 0.00 0.00 -2.77; Si -1.47 -0.23 -1.25; Ru -0.52 -1.43 -4.40; Ru 1.86 -0.66 -1.74; Si 1.28 0.86 -4.45; Ru 0.67 2.11 -2.06; Ru -1.34 1.41 -4.24"}}}, "barriers": {"rates": "By transition-state theory for one atom, at kT/h over the highest in free energy of the top and the two states, with no tunnelling or count of equivalent paths. Only that atom vibrates, harmonically and as in rev-vdW-DF2, with modes under 50 cm⁻¹ raised to that. At a top it has the two modes across its own motion.", "°C": [200, 300, 400], "from the face to the deep state": {"route": "PET-MAD's route has 5 saddles, of which DFT tried the highest 4. DFT tried the tops of 3 routes.", "inward": {"barrier_eV": {"rev-vdW-DF2": 6.31, "RPBE": 6.41, "BEEF-vdW": 6.51, "r²SCAN+rVV10": 7.09, "range": "0.78 eV, 12% of their mean size"}, "rev-vdW-DF2_zero_point_change_to_the_top_eV": 0.0, "rev-vdW-DF2_prefactor_at_300_°C_per_s": "3.2e+12", "log10_rate_constant_per_s": {"rev-vdW-DF2": [-54.7, -43.0, -34.7], "RPBE": [-55.7, -43.8, -35.5], "BEEF-vdW": [-56.8, -44.7, -36.2], "r²SCAN+rVV10": [-63.0, -49.9, -40.6], "range": [8.3, 6.9, 5.9]}}, "outward": {"no_single_barrier_or_rate": "In rev-vdW-DF2 on the structures' mesh, the route passes a minimum 0.35 eV under this state, at a depth of 2.2 Å, from which it has to climb 0.81 eV. That minimum would hold the atom, and the top's height wouldn't give the time that this way takes.", "top_over_this_state_eV": {"rev-vdW-DF2": 0.47, "RPBE": 0.42, "BEEF-vdW": 0.43, "r²SCAN+rVV10": 0.48, "range": "0.06 eV, 13% of their mean size"}}, "top_in_rev-vdW-DF2": {"depth_Å": 1.64, "height_over_the_clean_face's_outermost_atoms_Å": -1.64, "nearest_neighbours_Å": {"Si": [2.11, 2.37], "Ru": [2.21, 2.29]}, "bader_charge_e": -0.99, "largest_move_of_a_film_atom_Å": 1.99, "strain_energy_of_the_film_without_its_guests_on_the_structures_mesh_eV": 4.64, "wavenumbers_cm-1": "335 436", "it_and_its_neighbours_Å": "S 0.00 0.00 -1.64; Si -1.62 -1.26 -2.12; Ru -0.26 1.84 -0.44; Ru 1.32 -1.78 -2.22; Si 0.94 -0.40 0.50"}, "minima_on_its_two_sides_in_rev-vdW-DF2": {"outer": {"is": "on the face", "depth_Å": -1.82, "eV_against_the_top_on_the_structures_mesh": -6.27}, "inner": {"is": "with one of the film's atoms moved by over 1.5 Å", "depth_Å": 2.22, "eV_against_the_top_on_the_structures_mesh": -0.81}}}}, "doubts": ["Some of these results are doubtful; see the notes after them."], "notes_on_the_results": {"doubts": ["The deep state isn't the lowest that was found. A structure with one of the film's atoms moved by over 1.5 Å lies 0.35 eV lower, in rev-vdW-DF2 on the structures' mesh, and such structures weren't sought for themselves.", "The top before the deep state isn't on PET-MAD's lowest route, which gave none in DFT, so it may be too high. The search hadn't ended after 147 DFT calculations."]}, "run_times": ["rev-vdW-DF2 single points on a crystal at several volumes in VASP (2 atoms): 370 s on 16 vCPUs (AMD EPYC).", "RPBE single points on a crystal at several volumes in VASP (2 atoms): 31 s on 16 vCPUs (AMD EPYC).", "BEEF-vdW single points on a crystal at several volumes in VASP (2 atoms): 431 s on 16 vCPUs (AMD EPYC).", "r²SCAN+rVV10 single points on a crystal at several volumes in VASP (2 atoms): 89 s on 16 vCPUs (AMD EPYC).", "a search with the learned potential PET-MAD, 5 runs (72 to 73 atoms): 27 to 9,116 s each on 16 vCPUs (AMD EPYC).", "rev-vdW-DF2 relaxation of a slab in VASP, with the learned potential PET-MAD choosing the steps, 15 runs (72 to 73 atoms): 501 to 3,921 s each on 16 vCPUs (AMD EPYC, Intel Xeon).", "rev-vdW-DF2 single point on a slab in VASP, with Bader's charges by critic2, 5 runs (72 to 73 atoms): 542 to 827 s each on 16 vCPUs (AMD EPYC, Intel Xeon).", "RPBE, BEEF-vdW and r²SCAN+rVV10 single points on a slab in VASP, 4 runs (72 to 73 atoms): 2,927 to 4,343 s each on 16 vCPUs (AMD EPYC, Intel Xeon).", "rev-vdW-DF2 test for spin in VASP (72 atoms): 4,299 s on 16 vCPUs (AMD EPYC).", "rev-vdW-DF2 test for spin, force constants of a guest, and single point without it in VASP, 3 runs (73 atoms): 3,396 to 3,692 s each on 16 vCPUs (AMD EPYC, Intel Xeon).", "rev-vdW-DF2 search for a saddle in VASP, with the learned potential PET-MAD choosing the steps, 7 runs (73 atoms): 2,405 to 3,356 s each on 16 vCPUs (AMD EPYC, Intel Xeon).", "rev-vdW-DF2 band between two minima in VASP, with the learned potential PET-MAD choosing the steps, 3 runs (73 atoms): 14,211 to 28,997 s each on 32 vCPUs (AMD EPYC).", "rev-vdW-DF2 relaxations from a saddle's two sides in VASP, with the learned potential PET-MAD choosing the steps, 2 runs (73 atoms): 6,159 to 12,625 s each on 16 vCPUs (AMD EPYC, Intel Xeon).", "rev-vdW-DF2 relaxation of a molecule, and its single points in four functionals, in VASP, 2 runs (2 to 3 atoms): 132 to 206 s each on 16 vCPUs (AMD EPYC)."]}